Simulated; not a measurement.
{"formula": "Ba4RhAu2", "space_group": "C2/m", "property": "Bader charges", "method": {"name": "r²SCAN, with Bader's analysis of the density", "program": "our DFT code", "known_error": "In our tests on over 100 crystals, our DFT code's and VASP's mean charges of an element differed by 0.01 e in the median, and by about 0.3 e at most, in perchlorates, where our DFT code's match a calculation with all the electrons."}, "notes": ["Sites are numbered by element in the order of the structure's list, and are given only where an element's atoms differ by 0.05 e or more.", "A Bader charge is not an oxidation state: in a salt it's usually smaller, and in an alloy it also counts how the atoms share the space.", "Our own script averages the atoms' charges, and gives any maximum of the density on a bond between two like atoms of a non-metal or metalloid to those atoms.", "The values leave out spin–orbit coupling."], "caution": "Some of these results are doubtful; see the notes after them.", "structure": {"cell": {"a": 16.751, "b": 4.65, "c": 7.853, "beta": 116.53}, "sites": [["Ba", "4i", 0.1214, 0, 0.8043], ["Ba", "4i", 0.3838, 0, 0.7294], ["Rh", "2a", 0, 0, 0], ["Au", "4i", 0.2548, 0, 0.2557]], "relaxed_in": "r²SCAN", "starting_structure": "a calculated one from the Alexandria database"}, "values": {"mean_charges_e": null}, "ground_state": {"method": "r²SCAN", "program": "our DFT code", "energy_above_hull_meV_per_atom": 58, "magnetic_order": "ferromagnetic", "kind_of_order_is_decided_in_this_method": false}, "notes_on_the_results": {"notes": ["A run for this analysis departs from the ground state's: a moment differs by 0.27 μB. So one of the two isn't converged, or they are in different states. For that reason its figures, which follow, don't count as the crystal's values.", "Bader charges, in e, as each element's mean: Ba +1.06, Rh −1.67 and Au −1.25.", "The density has maxima away from the nuclei, whose 0.09 electrons per formula unit belong to no atom.", "Where an element's atoms differ, their charges by site are: Ba1 +1.02 and Ba2 +1.11.", "The atoms' regions have mean volumes, in Å³, of: Ba 35.7, Rh 40.9 and Au 43.4.", "The remaining notes are on the crystal's structure and ground state.", "The magnetic order is undecided, since no order with opposed spins was tried. DFT often gives a metal weak moments that the real one lacks, so this one's may not be real."]}, "run_times": {"this_property": ["Our DFT code, r²SCAN single point with Bader charges (7 atoms, 384 k-points, spin-polarised): 2.0 min on 16 vCPUs (Intel Xeon)."]}}